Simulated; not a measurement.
{"formula": "SrZnSnF6", "space_group": "P312", "property": "Mössbauer parameters", "of": {"nucleus": "119Sn"}, "method": {"name": "r²SCAN", "program": "our DFT code", "known_error": "In our tests its isomer shifts missed 27 measured ones by 0.12 mm/s on average, and its splittings were typically a quarter off, and too large for tin(II)."}, "notes": ["The parameters are for atoms at rest. Velocities are for the γ ray of 23.87 keV. The splitting has the sign of eQVzz, for the excited level's tabulated quadrupole moment Q of −132 mb (Stone, IAEA, INDC(NDS)-0833, 2021).", "The isomer shift is against CaSnO₃ or SnO₂, from the density at the nucleus by a straight line that is fitted to the measured shifts of 27 sites. How well it ranks similar crystals hasn't been tested.", "Spin–orbit coupling is left out, which can move the gradients at and beside Sn. In our tests it moved some heavy elements' by next to nothing, and Bi's in Bi₂Se₃ by over half.", "The remaining notes are on the crystal's structure and ground state.", "The gap of a halide in r²SCAN is typically 25 to 35% too narrow, by our tests."], "structure": {"cell": {"a": 5.808, "c": 4.974}, "sites": [["Sr", "1a", 0, 0, 0], ["Zn", "1c", "1/3", "2/3", 0], ["Sn", "1f", "2/3", "1/3", 0.5], ["F", "6l", 0.0329, 0.3791, 0.2282]], "relaxed_in": "r²SCAN", "starting_structure": "a calculated one from the Alexandria database"}, "values": {"sites": {"Sn": {"isomer_shift_mm_per_s": 4.54, "quadrupole_splitting_mm_per_s": -0.03, "Vzz_1e21_V_per_m2": 0.39, "asymmetry": 0, "Vzz_axis": "along c"}}}, "ground_state": {"method": "r²SCAN", "program": "our DFT code", "energy_above_hull_meV_per_atom": 151, "magnetic_order": "none"}, "repeats": [{"of": "a Mössbauer calculation", "report": ["Mössbauer parameters of ¹¹⁹Sn, by VASP in r²SCAN, for the crystal at rest and without moments. Every atom is held where it was in our DFT code's calculation of the quadrupole splitting.", "Sn: quadrupole splitting −0.02 mm/s, from Vzz = +0.24 along c and η = 0.", "Vzz is in 10²¹ V/m², and the splitting is for Q = −132 mb.", "Spin–orbit coupling is left out, which can move the gradients at and beside Sn.", "By ABINIT in r²SCAN, with every atom held where it was in our DFT code's calculation, the isomer shift of ¹¹⁹Sn is +4.56 mm/s at Sn. ABINIT freezes the core electrons, so it has a straight-line calibration of its own, which misses 27 measured sites by 0.12 mm/s on average.", "ABINIT's shift is for our DFT code's structure, and comes from a line of its own, fitted to nearly the same measured crystals. The number of sites follows from the structure, which the repeat holds, so it isn't checked."]}], "notes_on_the_results": {"notes": ["By Löwdin's projections, Sn's valence shell holds 1.87 s and 0.86 p electrons, of which the p orbital along the axis of Vzz holds 0.28 electrons, and the two across it 0.29 each on average. These counts move charge from anions to cations, so they compare only between sites with like neighbours, and to about 0.03 electron. In our tests an imbalance of under 0.2 electron followed the gradient poorly. In a few test crystals an s electron was worth about +3.6 mm/s of shift, and a p electron −0.4."]}, "run_times": {"this_property": ["Our DFT code, r²SCAN single point with electric field gradients (9 atoms, 324 k-points): 12 s on 4 vCPUs (AMD EPYC).", "Our DFT code, r²SCAN single point (9 atoms, 324 k-points): 16 s on 4 vCPUs (AMD EPYC).", "Together these used 1.9 vCPU-minutes."]}}